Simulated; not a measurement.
{"property": "core-level binding energies and their shifts (XPS)", "surface": "bare MgO(100)", "species": "B2H6 (diborane), after a reaction on the surface. 1 of its B is bonded to 2 Mg and 1 O of the surface. It has rearranged. Within the adsorbate 1 B–H bond opened.", "structure_from": "r²SCAN+rVV10 in our DFT code relaxed it, after a search with a learned potential. That search was for the whole adsorbate and met this product on the way, so other products may lie lower, and the barrier to it wasn't calculated. In that functional it lies at -1.25 eV from the clean slab and the free adsorbate.", "series": ["Core levels of the products of the adsorption of B2H6 on bare oxides, changing the oxide"], "slab": "The slab was cut from the bulk crystal, with 3 planes, of which the lowest is held. Its back is bare and relaxed. Here its cell has 48 Mg, 48 O, 2 B and 6 H in all, on 1.41 nm², which makes 0.71 of the added species per nm².", "definition": "A binding energy is the energy that takes one electron out of that atom's core shell, with the other electrons relaxed and the nuclei held, as in the main line of an X-ray photoelectron spectrum (XPS). It counts from the clean face's vacuum level, with the substrate's own lines held where they are on the clean face, as spectra are aligned in practice. A measured spectrum counts from the sample's Fermi level, and so lies several eV lower, so it's the distances between the lines here, the substrate's included, that compare with one. A shift is this line less the other, so that a positive one is a higher binding energy. Its initial-state part is the change in the depth of the shell's Kohn–Sham level without a hole, and its final-state part is the rest, which is negative where the hole is better screened. Satellites, multiplets and vibrations are left out.", "method": "Plane-wave PAW DFT in VASP 6.6.1, in r²SCAN, HSE06 and PBEsol, all on that one structure, with a cutoff of 450 eV, real-space projectors, Gaussian smearing of 0.05 eV, the Γ point, and the Coulomb kernel cut off across the vacuum. The PAW files are Mg_GW, O, B and H. Each energy is the difference of two self-consistent total energies, with and without the hole (ΔSCF). The hole is spherical and has no spin, and the rest of the core is frozen. The runs have no spin. The electron leaves the slab. Our own classical correction turns the thin slab, with a hole in every cell, into a thick solid with one hole. It treats the hole as a charge in a layered dielectric (after Komsa and Pasquarello, Phys. Rev. Lett. 110, 095505, 2013), whose permittivity is the slab's own answer to a field in r²SCAN. With a hole the bands' fillings are held, with few or no empty bands, so VASP's warnings of too few bands and of their order are expected. The energy is minimised until a step gains under 3 meV, or for at most 16 steps (twice, if those still gain over 30), in PBEsol from the ground state's orbitals, and then in each other functional from the last one's. That aims at the state which grows out of the ground state, though where the hole pulls an empty level down, electrons can drift into it. Charges are Bader's, from critic2, and count the hole's own. They're only a rough guide to a shift, since a hole makes its atom's basin swell, and the border between two atoms of one element moves easily. So a species' gain of Bader electrons overstates what the hole draws from the slab, most of all where its atom is bonded to the surface. A bond here is a distance within about 0.4 Å of the sum of two covalent radii.", "scale": "The calculation gives only differences, so each functional is made to match one measured line of each element, which no shift depends on: B 1s at 199.98 eV in BCl3 gas (as given by Beach, 1985); Mg 2p3/2 at 49.5 eV from the Fermi level in magnesium (as given by the X-Ray Data Booklet), with HSE06 made to match r²SCAN on MgCp2 gas instead; O 1s at 539.9 eV in H2O gas (as given by Ozaki et al., 2016). ", "known_errors": "Our lab check was on OH, water and small molecules on oxides, half of them on TiO₂. r²SCAN missed 14 measured shifts between two lines of one element in one sample by 0.30 eV on average, or 11% of their mean size (HSE06 by 0.31 eV and PBEsol by 0.29 eV), and by 1.1 at most, and had the right sign in 14 of the 14 of 0.2 eV or more. It missed 4 distances between lines of unlike elements by 0.34 eV on average, or 0.16% (HSE06 by 0.26 eV and PBEsol by 0.53 eV), and by 0.5 at most. That met our own marks. It had no case like this one, with such a species on this sort of substrate, so these values' errors may be larger. The scale of Mg is set in a metallic crystal, and carries over to other materials less well. On such scales r²SCAN's binding energies of gases were off from measurements by -0.1 to +0.1 eV for Sn, -1.2 to -0.3 eV for Ti, -1.1 to -0.3 eV for Cr, +0.3 to +0.4 eV for Fe and +0.2 to +0.9 eV for Co (at most 0.3%), and no other element was tested. A distance between such a line and another element's has that error too, and shifts between like compounds should be surer. On the molecules by which we chose the PAW files, r²SCAN's shifts differed on average from those of all-electron PySCF, whose whole core relaxes, by 0.10 eV for B (3%; 5 molecules; 0.12 eV in the final-state part alone), 0.29 eV for Mg (12%; 4 molecules; 0.07 eV in the final-state part alone) and 0.03 eV for O (2%; 8 molecules; 0.05 eV in the final-state part alone). In tests on a few insulators and semiconductors, a line moved by 0.03 eV on average and 0.16 at most with the holes twice as far apart, at the same coverage (21 holes, in PBEsol); by 0.03 eV on average and 0.10 at most with a thicker slab (9 holes, in PBEsol); by 0.01 eV on average and 0.08 at most with a finer k-mesh (15 holes, in PBEsol); by 0.03 eV on average and 0.13 at most with a cutoff of 600 eV and exact projectors (9 holes, in r²SCAN). Between our thin slabs of one compound, the distance of the substrate's own lines from each other varies by up to about 0.4 eV (0.7 in SrTiO₃). No shift of a surface species from a free molecule was checked against measurements, and such a one also has the error of the face's vacuum level. The lines are for this coverage, and include the field of the species in the other cells. In three PBEsol tests outside metals, a quarter of the coverage moved a line by 0.14 to 0.37 eV, or 14 to 27% of the species' change to the vacuum level. A line also depends on its structure: bonds 0.02 Å shorter moved one molecule's Hf 4f by 0.22 eV.", "substrate": {"about": "Its own lines are of a hole on one atom near the clean slab's middle, which is only 2 Å under its outermost atoms, moved by their initial-state shifts to the mean of that element's atoms there.", "binding_energy_eV": {"Mg 2p3/2": {"r²SCAN": 53.14, "HSE06": 53.14, "PBEsol": 53.01}, "O 1s": {"r²SCAN": 533.87, "HSE06": 533.69, "PBEsol": 534.04}}, "electronic_permittivity_in_the_slab's_middle_in_r²SCAN": 3.1, "change_of_the_vacuum_level_from_the_clean_face's_in_r²SCAN_eV": 0.69}, "lines": [{"line": "B 1s", "atom": "B1", "which_is": "B in B2H6, bonded to 3 H, and to O and 2 Mg of the surface", "atoms_like_it_with_itself": 1, "bond_lengths_ang": {"H": [1.23, 1.23, 1.33], "surface O": [1.46], "surface Mg": [2.49, 2.49]}, "height_over_the_clean_face's_outermost_heavy_atom_ang": 1.6, "binding_energy_eV": {"r²SCAN": 194.96, "HSE06": 194.78, "PBEsol": 195.11}, "shifts": [{"from": "free B2H6's B bonded to 4 H and B", "eV": {"r²SCAN": -1.84, "HSE06": -1.86, "PBEsol": -1.9}, "initial-state_part_in_r²SCAN_eV": -0.21, "final-state_part_in_r²SCAN_eV": -1.63}], "in_r²SCAN": {"bader_charge_without_and_with_the_hole_e": [1.96, 0.51], "species'_gain_of_bader_electrons_with_the_hole": 0.49, "correction_for_the_hole's_images_already_included_eV": 2.11}}, {"line": "B 1s", "atom": "B2", "which_is": "B in B2H6, bonded to 4 H", "atoms_like_it_with_itself": 1, "bond_lengths_ang": {"H": [1.2, 1.21, 1.21, 1.28]}, "height_over_the_clean_face's_outermost_heavy_atom_ang": 2.7, "binding_energy_eV": {"r²SCAN": 193.08, "HSE06": 192.91, "PBEsol": 193.3}, "shifts": [{"from": "free B2H6's B bonded to 4 H and B", "eV": {"r²SCAN": -3.72, "HSE06": -3.73, "PBEsol": -3.71}, "initial-state_part_in_r²SCAN_eV": -2.0, "final-state_part_in_r²SCAN_eV": -1.72}], "in_r²SCAN": {"bader_charge_without_and_with_the_hole_e": [1.79, -0.01], "species'_gain_of_bader_electrons_with_the_hole": 0.17, "correction_for_the_hole's_images_already_included_eV": 2.21}}, {"line": "Mg 2p3/2", "atom": "Mg3", "which_is": "surface Mg bonded to 5 O, and to B of the species", "atoms_like_it_with_itself": 2, "bond_lengths_ang": {"O": [2.01, 2.09, 2.09, 2.11, 2.23], "species B": [2.49]}, "height_over_the_clean_face's_outermost_heavy_atom_ang": 0.0, "binding_energy_eV": {"r²SCAN": 53.91, "HSE06": 53.94, "PBEsol": 53.76}, "shifts": [{"from": "the substrate's own line", "eV": {"r²SCAN": 0.77, "HSE06": 0.8, "PBEsol": 0.75}, "initial-state_part_in_r²SCAN_eV": 0.58, "final-state_part_in_r²SCAN_eV": 0.19}], "in_r²SCAN": {"bader_charge_without_and_with_the_hole_e": [1.67, 2.27], "correction_for_the_hole's_images_already_included_eV": 1.91}}, {"line": "O 1s", "atom": "O4", "which_is": "surface O bonded to 5 Mg, and to B of the species", "atoms_like_it_with_itself": 1, "bond_lengths_ang": {"Mg": [2.19, 2.19, 2.23, 2.23, 2.44], "species B": [1.46]}, "height_over_the_clean_face's_outermost_heavy_atom_ang": 0.3, "binding_energy_eV": {"r²SCAN": 535.68, "HSE06": 535.53, "PBEsol": 535.75}, "shifts": [{"from": "the substrate's own line", "eV": {"r²SCAN": 1.81, "HSE06": 1.83, "PBEsol": 1.71}, "initial-state_part_in_r²SCAN_eV": 1.63, "final-state_part_in_r²SCAN_eV": 0.18}], "in_r²SCAN": {"bader_charge_without_and_with_the_hole_e": [-1.67, -0.96], "correction_for_the_hole's_images_already_included_eV": 1.99}}], "agreement_of_the_functionals": {"shifts_whose_sign_they_agree_on": 4, "shifts_whose_sign_they_disagree_on": 0, "their_mean_span": "0.06 eV, or 3% of the shifts' mean size"}, "clean_face's_top_atoms'_binding_energies_in_r²SCAN_eV": ["O bonded to 5 Mg, 0.0 Å deep: 533.71", "Mg bonded to 5 O, 0.0 Å deep: 53.87"], "structure": {"about": "In Å, with z along the outward normal. The atoms with lines are numbered, and the rest of the species and the slab's nearest atoms follow.", "cell_ang": [[11.866, 0.0, 0.0], [0.0, 11.866, 0.0], [0.0, 0.0, 19.0]], "atoms": ["B1 0.00 0.00 0.00", "B2 0.00 -1.99 1.04", "Mg3 1.57 1.04 -1.63", "O4 0.00 -0.53 -1.36", "H 1.00 0.64 0.30", "H 1.03 -2.35 0.52", "H -1.01 0.64 0.30", "H -1.04 -2.34 0.52", "H 0.01 -0.71 1.12", "H 0.00 -2.18 2.23", "O 2.99 2.46 -1.64", "Mg -1.57 1.04 -1.63", "O 1.47 0.94 -3.72", "O 2.96 -0.52 -1.64", "O 0.00 2.45 -1.68", "Mg -1.53 -2.08 -1.58", "Mg 1.53 -2.08 -1.58", "Mg 0.00 -0.52 -3.80", "O 0.00 -3.52 -1.71", "Mg 4.46 0.96 -1.67", "Mg 2.97 2.45 -3.76", "Mg 1.48 3.94 -1.68", "Mg 2.96 -0.53 -3.73", "Mg 0.00 2.45 -3.74", "O -2.97 -0.52 -1.64", "O -1.47 -1.98 -3.72", "O 1.47 -1.98 -3.72", "O 2.98 -3.51 -1.64", "O -2.98 -3.51 -1.64", "O -1.47 0.94 -3.72", "O -2.99 2.46 -1.64", "Mg 1.48 -4.98 -1.68", "Mg -1.48 -4.98 -1.68", "O 4.45 0.96 -3.75"]}, "run_times": ["the ground state of a slab in VASP, in PBEsol and then r²SCAN and then HSE06, with its answer to a field (104 atoms): 488 s on 16 vCPUs (Intel Xeon).", "a core hole of a slab in VASP, in PBEsol and then r²SCAN and then HSE06, 4 runs (104 atoms): 326 to 402 s each on 16 vCPUs (AMD EPYC, Intel Xeon)."]}